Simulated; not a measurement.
{"formula": "ZnSe", "crystal": "ZnSe", "space_group": "F-43m", "property": "how much a point defect lowers the lattice thermal conductivity", "of": {"defect": "B on Se's site", "site": "4c (0.25, 0.25, 0.25)", "charge": -1, "unpaired_electrons": 2, "guest's_distance_from_that_site_in_r²SCAN_Å": 0.01, "masses_amu": {"B": 10.8, "Se": 79.0}, "1e20_per_cm3_as_percent_of_the_atoms": 0.23}, "series": ["Defects on Se's site in ZnSe, at a charge of −1, as scatterers of heat", "B on Se's site in ZnSe, at each charge, as a scatterer of heat", "B on Se's site in different crystals, at a charge of −1, as a scatterer of heat"], "method": {"programs": "VASP 6.6.1 for the forces, phono3py 4.13 for three-phonon scattering and the Boltzmann equation, FourPhonon 1.3 for four-phonon scattering, and our own scripts for the sum over the three lowest branches, isotope scattering (by Tamura's formula), relaxations, force constants and T-matrix", "steps": ["The defect's spin and starting structure were taken from a separate search of ours in VASP, among several structures. By that search's energies in r²SCAN, set against HSE06's band edges, this is its stable charge for Fermi levels from 1.09 to 1.82 eV above the valence-band top, in a gap of 2.42 eV.", "It was relaxed in r²SCAN in supercells of 64 and 216 sites, and from r²SCAN's structure in HSE06 and in PBEsol in 64, each at that method's own lattice constants, in a uniform background charge, with its spin held. Since one k-point can distort a defect in the small supercell, r²SCAN relaxed it there with 4 symmetric ones, and the force that one alone then leaves was taken out of the other two methods' relaxations. Its distances and stretching constants are given for the large supercell in r²SCAN, and for the small one in the other two. ", "In each of those, force constants were calculated for the guest and its first neighbours, and for any far-moved or spin-bearing atoms and their neighbours, by moves of ±0.02 Å, with symmetry used for equivalent atoms. HSE06 and PBEsol take the change from the small supercell to the large one from r²SCAN. Further out, to about 11 Å, the change in the force constants comes from the defect's strain and the pure crystal's third-order constants.", "Each phonon's rate of scattering is the T-matrix's, which holds to all orders for one defect in an endless crystal (after Mingo and others, 2010). It's averaged over the defect's orientations, multiplied by the concentration, and added to the phonon's other rates. A rate that is given for a frequency is a weighted mean over the phonons within about 12% of it, each scaled to it as the fourth power (or within about 20% and as the square, for the pure crystal's). So near a sharp resonance it can be far from the rate at that very frequency. Mass and bonds interfere, so their separate parts don't add up to the whole. A resonance here is a frequency at which one scattering channel's phase shift rises through an odd multiple of π/2, where that channel scatters as strongly as it can. It may be sharp or very broad, and is counted only if the shift goes on by at least 0.1π before it falls back. The shifts are found with the crystal's spectrum smoothed over about 0.2% of its highest frequency, so a resonance that needs a sharper feature of that spectrum, such as a flat band's edge, isn't counted. In 200 tests on coarser grids of frequencies and wavevectors, 96% gave the same result within 3%. In the others the lowest resonance moved by up to 60%, or was found on only one grid.", "The pure crystal was relaxed in each method, at 0 K and with no thermal expansion. HSE06's was relaxed in r²SCAN with the hybrid's change in the forces and stress added, as found in a supercell of 64 atoms.", "Its harmonic force constants come from moving each atom by ±0.02 Å, in r²SCAN in a supercell of 216 atoms. HSE06's and PBEsol's are those, plus the method's own difference from r²SCAN in 64 atoms. Each supercell has one k-point, away from Γ, and a cutoff of 420 eV. The dipoles' long-range part has VASP's Born charges in PBEsol, and the electronic permittivity in r²SCAN from our DFT code. It's multiplied by 1.04 in HSE06 and 0.86 in PBEsol, as fitted to their distant force constants.", "Its third- and fourth-order constants were fitted to the forces in small, randomly shaken supercells, in r²SCAN and in PBEsol. HSE06 has no fit of its own. It takes r²SCAN's, with the third order multiplied by 0.97, the ratio of the two methods' cubic forces in one shaken supercell.", "The conductivity is the lattice's alone, with three-phonon, four-phonon and natural isotope scattering, and is a mean over directions unless one is named. Relaxation times were summed over a mesh of 29,791 wavevectors, except in the three lowest branches, which our own script summed over 6,000 distinct ones that crowd towards Γ. There the three- and four-phonon rates are interpolated, with the three-phonon ones near Γ calculated on meshes two and four times as fine. For longer waves than were calculated, both are taken to fall as the square of the frequency. What the full solution of the Boltzmann equation adds to the relaxation times' result was taken from a mesh of 9,261 wavevectors, and the tunnelling between branches was added."], "known_error": "This method missed our pass mark against measurements at 300 K. For 11 impurities that give few free carriers, r²SCAN's added thermal resistivity is typically off by a factor of 1.6, either way, where the mark was 1.5. The worst three are off by 2.5 to 3, and the conductivity itself typically by 22%. Of 21 pairs of their samples that differ clearly, 15 are in the right order. A twelfth impurity gave no result. It's much worse for dopants that give free carriers. For five in Si, 3C-SiC and GaN, the measured added resistivity is typically four times r²SCAN's, and can be far more, probably because the carriers' own scattering is left out. So these values aren't those of a crystal with that many free carriers. The change in the force constants is cut off beyond the nearest atoms, in every method alike. Against r²SCAN's own forces for a frozen sound wave, on ten dopants, that put the bonds' part of the scattering off by about 10% in the middle of the acoustic band, and by a typical factor of 1.5 (2.7 at worst) at the lowest frequencies tested, either way. Against published calculations of 12 defects, r²SCAN's added resistivity is within 40% for nine. For three shallow dopants it's about two to four times smaller than theirs, which we haven't explained."}, "results": {"r²SCAN": {"mean_conductivity_at_300_K_without_free_carriers_W_per_m_K": {"pure": 18.6, "1e17 per cm³": 18.6, "1e18 per cm³": 18.6, "1e19 per cm³": 18.0, "1e20 per cm³": 14.6, "1e21 per cm³": 7.74}, "defects_per_cm3_that_lower_it_by": {"a tenth": 3.5e+19, "half": 5.8e+20}, "with_1e20_defects_per_cm3": {"fall_at_300_K_percent": 22, "added_thermal_resistivity_at_300_K_m_K_per_kW": 15, "conductivity_at_300_K_with_part_of_the_scattering_W_per_m_K": {"the change of mass alone": 17.0, "the change of the bonds alone": 15.1}, "other_conductivities_W_per_m_K": {"at 200 K": {"pure": 30.1, "with_defects": 21.4}, "at 400 K": {"pure": 13.2, "with_defects": 11.0}, "at 600 K": {"pure": 8.05, "with_defects": 7.16}, "with boundaries that limit free paths to 20 nm, at 300 K": {"pure": 4.23, "with_defects": 3.49}, "with boundaries that limit free paths to 100 nm, at 300 K": {"pure": 8.59, "with_defects": 6.59}, "with boundaries that limit free paths to 1000 nm, at 300 K": {"pure": 14.4, "with_defects": 10.8}}, "below_which_half_of_the_heat_is_carried_by_relaxation_times_at_300_K": {"frequency_THz": {"pure": 1.4}, "free_path_nm": {"pure": 110}}, "mean_scattering_rates_of_phonons_at_300_K_per_ns": {"0.5 THz": {"by_the_defects": 0.05, "by_their_mass_alone": 0.018, "by_their_bonds_alone": 0.034, "in_the_pure_crystal": 4.4}, "1 THz": {"by_the_defects": 0.89, "by_their_mass_alone": 0.31, "by_their_bonds_alone": 0.71, "in_the_pure_crystal": 9.2}, "1.5 THz": {"by_the_defects": 7.6, "by_their_mass_alone": 1.8, "by_their_bonds_alone": 7.7, "in_the_pure_crystal": 32}, "2 THz": {"by_the_defects": 41, "by_their_mass_alone": 8.0, "by_their_bonds_alone": 36, "in_the_pure_crystal": 72}}}, "lowest_resonance": {"frequency_THz": 2.9}, "the_guest's_neighbours": [{"to": "4 Zn", "distance_Å": 2.11, "stretching_constant_eV_per_Å2": 5.0}], "Se's_neighbours_in_the_pure_crystal": [{"to": "4 Zn", "distance_Å": 2.45, "stretching_constant_eV_per_Å2": 3.9}], "principal_stiffnesses_against_moving_that_atom_alone_eV_per_Å2": {"B": [6.1, 6.1, 13.3], "Se in the pure crystal": [8.8, 8.8, 8.8]}}, "HSE06": {"mean_conductivity_at_300_K_without_free_carriers_W_per_m_K": {"pure": 17.9, "1e17 per cm³": 17.9, "1e18 per cm³": 17.8, "1e19 per cm³": 17.2, "1e20 per cm³": 13.8, "1e21 per cm³": 7.24}, "defects_per_cm3_that_lower_it_by": {"a tenth": 3.1e+19, "half": 5.4e+20}, "with_1e20_defects_per_cm3": {"fall_at_300_K_percent": 23, "added_thermal_resistivity_at_300_K_m_K_per_kW": 17, "conductivity_at_300_K_with_part_of_the_scattering_W_per_m_K": {"the change of mass alone": 16.3, "the change of the bonds alone": 14.3}, "other_conductivities_W_per_m_K": {"at 200 K": {"pure": 29.0, "with_defects": 20.2}, "at 400 K": {"pure": 12.7, "with_defects": 10.4}, "at 600 K": {"pure": 7.69, "with_defects": 6.78}, "with boundaries that limit free paths to 20 nm, at 300 K": {"pure": 4.2, "with_defects": 3.43}, "with boundaries that limit free paths to 100 nm, at 300 K": {"pure": 8.48, "with_defects": 6.38}, "with boundaries that limit free paths to 1000 nm, at 300 K": {"pure": 14.0, "with_defects": 10.4}}, "below_which_half_of_the_heat_is_carried_by_relaxation_times_at_300_K": {"frequency_THz": {"pure": 1.5}, "free_path_nm": {"pure": 100}}, "mean_scattering_rates_of_phonons_at_300_K_per_ns": {"0.5 THz": {"by_the_defects": 0.053, "by_their_mass_alone": 0.019, "by_their_bonds_alone": 0.037, "in_the_pure_crystal": 4.5}, "1 THz": {"by_the_defects": 0.9, "by_their_mass_alone": 0.33, "by_their_bonds_alone": 0.76, "in_the_pure_crystal": 9.8}, "1.5 THz": {"by_the_defects": 8.1, "by_their_mass_alone": 1.8, "by_their_bonds_alone": 9.1, "in_the_pure_crystal": 32}, "2 THz": {"by_the_defects": 43, "by_their_mass_alone": 8.1, "by_their_bonds_alone": 39, "in_the_pure_crystal": 69}}}, "lowest_resonance": {"frequency_THz": 2.9}, "the_guest's_neighbours": [{"to": "4 Zn", "distance_Å": 2.14, "stretching_constant_eV_per_Å2": 4.3}], "Se's_neighbours_in_the_pure_crystal": [{"to": "4 Zn", "distance_Å": 2.47, "stretching_constant_eV_per_Å2": 3.8}], "principal_stiffnesses_against_moving_that_atom_alone_eV_per_Å2": {"B": [5.6, 5.6, 12.7], "Se in the pure crystal": [8.6, 8.6, 8.6]}}}, "agreement": "At 300 K, 1e20 of these defects per cm³ lower the mean conductivity by 22% in r²SCAN and 23% in HSE06. So the methods agree closely on the added resistivity, whose largest value is 1.12 times the smallest. Beside that of the Se that it replaces, the guest's mean stiffness is 4% lower in r²SCAN and 8% lower in HSE06. In r²SCAN and HSE06 the change of the bonds alone scatters more than that of mass. The lowest resonance is at 2.9 THz in r²SCAN and 2.9 THz in HSE06.", "structure": {"host": {"cell_in_Å": {"r²SCAN": {"a": 5.667}, "HSE06": {"a": 5.701}, "PBEsol": {"a": 5.64}}, "sites_in_r²SCAN": [["Zn", "4a", 0.0, 0.0, 0.0], ["Se", "4c", 0.25, 0.25, 0.25]], "starting_structure": "a measured one from the Crystallography Open Database"}, "the_guest's_place_in_r²SCAN_as_fractions_of_the_cell": [0.25, 0.251, 0.251], "nearby_atoms_in_r²SCAN_in_Å_from_the_guest_with_x_along_a_and_y_in_the_plane_of_a_and_b": [["B", 0.0, 0.0, 0.0], ["Zn", 1.1, 1.1, -1.41], ["Zn", 1.1, -1.11, 1.41], ["Zn", -1.11, 1.1, 1.41], ["Zn", -1.11, -1.11, -1.41], ["Se", 2.72, 2.72, -0.07], ["Se", -2.72, -2.72, -0.07], ["Se", 2.72, -2.72, 0.06], ["Se", -2.72, 2.72, 0.06], ["Se", -2.81, 0.0, -2.85], ["Se", -0.01, 2.81, -2.85], ["Se", 2.81, 0.0, 2.84], ["Se", -0.01, -2.81, 2.85], ["Se", 0.01, -2.81, -2.85], ["Se", 2.81, -0.01, -2.85], ["Se", -2.82, -0.01, 2.85], ["Se", 0.0, 2.81, 2.84]]}, "notes": {"on all the methods": ["These values are for this defect alone, spread at random, with no clusters or precipitates. The higher concentrations may be far more than the crystal can dissolve.", "A charged defect comes with free carriers or with other defects that balance its charge, and their own scattering is left out, as is any heat that carriers conduct. For a shallow dopant, the free carriers can scatter more than the dopant does.", "The charge's pull on the ions is included only within the supercell. In 16 tests in r²SCAN, carrying it on to 11 Å by Coulomb's law typically raised the added resistivity by about 10% (from −4 to +21%), so it's probably a little low here, unless other charges screen that pull. The rates at the lowest frequencies typically rose by half, and at most nearly threefold, while some others fell. In 56 more tests it moved the lowest resonance by over 10% in about a tenth, and at most by a factor of two.", "Scattering by the defect's spin, or by its hopping between equivalent distortions, is left out.", "In r²SCAN the defect has less symmetry in the small supercell than in the large one. So where HSE06 and PBEsol split neighbours or stiffnesses that are alike in r²SCAN, that's probably their small supercell's doing.", "Spin–orbit coupling is left out.", "In r²SCAN, the added resistivity at 1e20 per cm³ changes by 1.8% without the finest mesh of wavevectors, by relaxation times.", "In the small supercell, one k-point leaves a force of up to 0.12 eV/Å in r²SCAN on the structure that was relaxed with several. So the defect feels its periodic images strongly there, and the other methods' differences from r²SCAN are less sure.", "The pure crystal's own force constants and scattering rates were calculated once beforehand, in 722 core-hours, which the runs below leave out.", "VASP prints its BRMIX warning once in a charged cell's first, rough run, since that starts from neutral atoms' density. That one is harmless."]}, "run_times": ["r²SCAN relaxation in VASP, 7 runs (64 to 216 atoms): 205 to 11,084 s each on 32 vCPUs (AMD EPYC, Intel Xeon).", "r²SCAN force constants in VASP, 13 runs (64 to 216 atoms): 940 to 21,451 s each on 32 vCPUs (AMD EPYC, Intel Xeon).", "the change in the force constants, and the supercell's stability, 12 runs: 1 to 2 s each on 4 vCPUs (AMD EPYC, Intel Xeon).", "the T-matrix, and the Boltzmann equation in phono3py, 3 runs: 329 to 428 s each on 16 vCPUs (AMD EPYC).", "the scattering's phase shifts, for any resonances, 3 runs: 104 to 136 s each on 16 vCPUs (Intel Xeon).", "HSE06 relaxation in VASP (64 atoms): 1,122 s on 32 vCPUs (Intel Xeon).", "HSE06 single point, with the orbitals' phases, in VASP (64 atoms): 807 s on 32 vCPUs (Intel Xeon).", "HSE06 force constants in VASP, 17 runs (64 atoms): 2,304 to 4,067 s each on 32 vCPUs (AMD EPYC, Intel Xeon).", "PBEsol relaxation in VASP, 2 runs (64 atoms): 382 to 595 s each on 16 vCPUs (AMD EPYC, Intel Xeon).", "PBEsol force constants in VASP, 4 runs (64 atoms): 1,327 to 1,785 s each on 16 vCPUs (AMD EPYC, Intel Xeon)."]}